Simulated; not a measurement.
{"formula": "RhSb2", "space_group": "P2_1/c", "property": "effective masses", "method": {"name": "r²SCAN without spin–orbit coupling or phonons, as the bare bands' conductivity masses, averaged over each edge's carriers at 300 K", "program": "The DFT code and BoltzTraP2 26.3.1", "known_error": "Our tests don't cover masses that fail their checks, or that are from a gap under 0.1 eV."}, "notes": ["Carrier masses, by BoltzTraP2 on the DFT code's bands in r²SCAN without spin–orbit coupling, whose gap is 0.06 eV. They are averaged over the carriers in all of a band edge's valleys at 300 K, with one relaxation time. Below, k is in the reciprocal axes of the conventional cell. The figures in these notes are only a guide, and aren't given as values."], "caution": "Some of these results are doubtful; see the notes after them.", "values": {"electron_mass_mₑ": null, "hole_mass_mₑ": null}, "structure": {"cell": {"a": 6.661, "b": 6.606, "c": 6.738, "beta": 116.21}, "sites": [["Rh", "4e", 0.2288, -0.0001, 0.2133], ["Sb", "4e", 0.1552, 0.1378, 0.8252], ["Sb", "4e", 0.349, 0.6357, 0.1274]], "relaxed_in": "r²SCAN", "starting_structure": "a measured one from the Crystallography Open Database"}, "ground_state": {"method": "r²SCAN", "program": "dft", "energy_above_hull_meV_per_atom": 0, "magnetic_order": "none"}, "notes_on_the_results": {"notes": ["Electrons, whose edge lies at the zone-boundary point k = (0.5, 0, 0): 0.26 mₑ at 11° from [10−1], 0.65 along b and 0.68 at 11° from [101], with a harmonic mean of 0.44. Their density-of-states mass, with all bands and valleys, is 0.89 mₑ. At the edge's own wavevector, the next band lies 1.12 eV higher. Among the states within 0.1 eV of the edge, that vertical distance falls to zero.", "Holes, whose edge lies at a point near k = (0.21, 0, 0.29): 0.22 mₑ normal to the ab plane, 0.36 along b and 0.71 along a, with a harmonic mean of 0.34. Their density-of-states mass, with all bands and valleys, is 0.63 mₑ. At the edge's own wavevector, the next band lies 1.02 eV lower. Among the states within 0.1 eV of the edge, that vertical distance falls to about 0.69 eV.", "With a gap under 0.1 eV the masses are unsure, since a slight error in the levels could close it, or change a light mass greatly.", "The remaining notes are on the crystal's structure and ground state.", "In r²SCAN, a gap as narrow as this crystal's is often half the real one, or less."]}, "run_times": {"this_property": ["r²SCAN single point with band energies, 6 runs (12 atoms, 96 k-points): from 12 s (bands at 65 k-points) to 21 s (bands at 277 k-points) on 16 vCPUs (AMD EPYC), summing to 95 s.", "r²SCAN single point with band energies (12 atoms, 96 k-points, bands at 1 k-point): 9 s on 4 vCPUs (AMD EPYC).", "BoltzTraP2, band interpolation and Boltzmann transport (12 atoms, 4 bands, 684 irreducible k-points): 47 s on 4 vCPUs (AMD EPYC).", "Together these used 29 vCPU-minutes."]}}